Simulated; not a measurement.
{"step": "SiF3N(CH3)2* → SiF2N(CH3)2* + F*", "face": "NiSi(010)", "about": "Part of a network of reactions for the thermal atomic layer deposition of NiSi on itself. The slab was cut from the crystal at rev-vdW-DF2's lattice (a = 5.156, b = 3.364, c = 5.600 Å), and is 6.7 Å thick, with its lowest 40% of atoms held and Ni and Si outermost. In rev-vdW-DF2 its surface energy is 16% above that of the lowest face that was tried, (111), at chemical potentials midway between those of the film's equilibria with its two neighbouring solids. In rev-vdW-DF2's tests of this slab with Cl, CO and an adatom, a finer k-mesh than the energies' moved an energy of adsorption by up to 0.01 eV (0.9%), a wider cell (where the site was the same) by 0.05 eV (3.9%), and more held layers by 0.03 eV (2.3%), where the percentages are of those energies' mean size. Large adsorbates in the wide cell also shift the top atoms sideways, by up to 0.5 Å, which those tests don't cover. ", "method": "Plane-wave PAW DFT in our DFT code. rev-vdW-DF2 made the structures and vibrations, from starts that learned potentials proposed, and r²SCAN+rVV10, optB88-vdW and RPBE are single points on those structures. optB88-vdW is close kin to rev-vdW-DF2, so their agreement shows little, and RPBE has no dispersion, so it binds large fragments too weakly. A star marks what is adsorbed. Each fragment is alone in its cell on a clean face, where a film that grows is crowded and rough. Energies are electronic, with no zero-point energy unless they say so. The slab is Ni40Si40, with its lowest 32 atoms held, in a cell of 1.16 nm² by 25 Å, with a dipole correction. Its k-mesh is 2×2 shifted for structures and 3×3 shifted for energies, which are extrapolated from a Gaussian smearing of 0.2 eV. Each energy had a search for lower electronic states. rev-vdW-DF2's also tested for a magnet, and the other methods have spin only where it found one. Wavenumbers are with the slab held still, so by the reduced mass the stretch of a bond to one of its atoms is too low, by up to about half where that atom is much the lighter. Reactants and products are each at their lowest found, and apart, from runs that aren't among those timed here. For a metal complex that any cycle doses, a whole silane, H2, O2, O3 and N2O, that is only among the forms in which it lands from the gas. Free molecules and solids were relaxed in rev-vdW-DF2 too, in cells and meshes of their own, and each method has one cutoff for them and the slab. Atoms count as bonded within 1.22 times the sum of their covalent radii plus 0.1 Å, and hollows of different stacking aren't told apart.", "search": "The learned potential PET-MAD began 18 scans and 40 guesses with the bonds half made, and refined the lowest, which it also tried at 24 other places. Another learned potential climbed from 32 copies of the lowest tops. DFT tried 2 of the lowest paths, and a lower one may exist. Moves between sites and conformers are taken to be faster than the step. One calculator jumped between all these structures, which is the likely cause of any warning on its trajectory's energy.", "known_errors": ["Against 15 barriers of small molecules on Ru, Rh, Ir and NiAl, derived from measurements (three are those of functionals that match molecular beams, one of them RPBE), the mean absolute error was 0.41 eV (46% of the mean size) in rev-vdW-DF2, 0.50 (55%) in r²SCAN+rVV10, 0.35 (39%) in optB88-vdW and 0.16 (18%) in RPBE. On average rev-vdW-DF2 put the 7 from the gas 0.56 eV (77%) too low, the 5 splittings on the surface 0.29 eV (31%) too low and the 3 recombinations 0.28 eV (22%) too high. In rev-vdW-DF2, 29 differences between them of over 0.2 eV (0.87 on average) were 58% off, and 86% had the right sign. So rev-vdW-DF2 missed our pass mark (0.2 eV and 25%, with differences under 50% off and 85% right in sign). RPBE met it. Trends between faces are barely tested. No measured case had a halogen, a precursor or a large ligand, or was on Mo or a silicide.", "A random 162 steps were searched again on PET-MAD alone, about three times as hard and from another seed. In rev-vdW-DF2 its top was over 0.1 eV lower (about 14% of a typical barrier) in 24, and that much higher in 11. Only 10 of the lower ones were converged saddles that lead to the products, and those were at most 0.5 eV lower.", "As a test of the program alone, VASP made r²SCAN+rVV10 single points on the same structures for 1099 steps of smaller fragments without spin. Its barriers differed from our DFT code's by a mean 0.004 eV (0.6% of their mean size), and by at most 0.03."], "outcome": "The top is a saddle that was converged on DFT's forces, with a negative curvature along its mode. DFT relaxations from its two sides gave the structures before and after it. Those could stop at 0.05 eV/Å, so either may be a shelf and no true minimum.", "top_above_the_reactants_eV": {"rev-vdW-DF2": 0.34, "r²SCAN+rVV10": 0.38, "optB88-vdW": 0.38, "RPBE": 0.59, "range": "0.25 eV, 59% of their mean size (0.04 eV without RPBE)"}, "top_above_the_free_molecule_eV": {"rev-vdW-DF2": -0.22, "r²SCAN+rVV10": -0.41, "optB88-vdW": -0.24, "RPBE": 1.23, "range": "1.64 eV, 312% of their mean size (0.19 eV without RPBE)", "signs": "differ, but only by RPBE's"}, "reaction_energy_eV": {"rev-vdW-DF2": -1.15, "r²SCAN+rVV10": -1.24, "optB88-vdW": -1.09, "RPBE": -0.98, "range": "0.26 eV, 23% of their mean size (0.15 eV without RPBE)", "signs": "agree"}, "rates": {"about": "By transition-state theory, at kT/h over the highest in free energy of the top and the two sides, with no tunnelling, diffusion or count of equivalent paths. Where two fragments meet, a constant is per site, and is to be multiplied by both coverages. The adsorbate's atoms vibrate harmonically on a rigid slab, with imaginary modes and those under 50 cm⁻¹ raised to that, which understates the entropy of what is loosely bound.", "°C": [200, 300, 400], "forward": {"rev-vdW-DF2_zero_point_change_to_the_top_eV": -0.02, "rev-vdW-DF2_prefactor_over_the_top_at_300_°C_per_s": "3.7e+11", "log10_rate_constant_per_s": {"rev-vdW-DF2": [8.2, 8.8, 9.3], "r²SCAN+rVV10": [7.7, 8.4, 8.9], "optB88-vdW": [7.8, 8.4, 8.9], "RPBE": [5.5, 6.6, 7.3], "range": [2.7, 2.2, 2.0], "range_without_RPBE": [0.5, 0.4, 0.4]}}, "backward": {"rev-vdW-DF2_zero_point_change_to_the_top_eV": -0.01, "rev-vdW-DF2_prefactor_over_the_top_at_300_°C_per_s": "2.2e+12", "log10_rate_constant_per_s": {"rev-vdW-DF2": [-3.4, -0.6, 1.3], "r²SCAN+rVV10": [-4.9, -1.9, 0.2], "optB88-vdW": [-3.3, -0.5, 1.4], "RPBE": [-4.3, -1.4, 0.6], "range": [1.6, 1.4, 1.2], "range_without_RPBE": [1.6, 1.4, 1.2]}}, "from_the_gas": {"about": "Of an ideal gas that is trapped at every collision, and then either leaves or takes this step, on 15 sites a nm².", "collisions_per_site_and_s_at_10_Pa": [7100.0, 6500.0, 6000.0], "log10_chance_per_collision": {"rev-vdW-DF2": [-4.2, -4.4, -4.6], "r²SCAN+rVV10": [-2.2, -2.8, -3.2], "optB88-vdW": [-4.0, -4.3, -4.5], "RPBE": [-19.6, -17.2, -15.5], "range": [17.4, 14.4, 12.3], "range_without_RPBE": [2.0, 1.6, 1.4]}}}, "in_rev-vdW-DF2": {"apart": {"SiF3N(CH3)2*": "N to 1 Si", "SiF2N(CH3)2*": "N to 1 Si; Si to 1 Ni", "F*": "F to 1 Si"}, "along_the_path": {"before": {"eV_against_the_top_on_the_structures_mesh": -0.31, "parting_Si10–F12_Å": 1.58, "bonded": "N to 1 Si"}, "top": {"eV_against_the_top_on_the_structures_mesh": 0.0, "parting_Si10–F12_Å": 1.75, "bonded": "N to 1 Si; Si to 1 Ni and 1 Si"}, "after": {"eV_against_the_top_on_the_structures_mesh": -1.05, "parting_Si10–F12_Å": 2.92, "bonded": "N to 1 Si; Si to 2 Ni; F to 1 Si"}}, "at_the_top": {"bonds_to_the_slab_Å": {"N5–Si(s)": [1.98], "Si10–Ni(s)": [2.39], "Si10–Si(s)": [2.72]}, "own_bonds_Å": {"C1–N5": 1.49, "N5–C6": 1.5, "N5–Si10": 1.9, "Si10–F11": 1.62, "Si10–F12": 1.75, "Si10–F13": 1.68}, "bader_charge_e": -0.7, "bader_charges_e": {"C1": 0.28, "N5": -1.49, "C6": 0.27, "Si10": 2.6, "F11": -0.84, "F12": -0.87, "F13": -0.85}, "work_function_eV": {"clean": 5.01, "with_it": 4.83}, "d_band_centre_of_the_bonded_atoms_when_clean_eV": -1.77, "largest_move_of_a_slab_atom_Å": 0.15, "wavenumbers_cm-1": "62i 73 85 98 113 156 172 194 209 236 273 309 340 354 385 416 422 497 534 697 821 869 995 1071 1093 1140 1194 1379 1407 1409 1423 1435 1443 2909 2939 2983 3010 3012 3042", "structure_Å": "C1 0.00 0.00 2.64; H2 0.13 -0.18 3.72; H3 -0.62 0.89 2.49; H4 -0.50 -0.86 2.20; N5 1.33 0.23 2.02; C6 1.90 1.46 2.63; H7 2.86 1.73 2.15; H8 1.19 2.29 2.51; H9 2.09 1.29 3.70; Si10 2.54 -1.24 2.02; F11 2.53 -1.95 3.48; F12 1.19 -2.27 1.57; F13 3.91 -0.36 2.39; Si(s) 1.53 0.35 0.06; Ni(s) 3.62 -0.72 -0.04"}}, "notes": ["SiF3N(CH3)2* is taken as it lands from the gas, with no full bond from its Si to the slab. A form with one may be much lower, and may be the one in which it lands on another face.", "In RPBE the reactant lies above the free molecule at this structure, so that method's rates here mean little."], "run_times": ["a search for a fragment's poses with the learned potential PET-MAD (93 atoms): 1,267 s on 16 vCPUs (AMD EPYC).", "a search for a step's saddles with the learned potential PET-MAD (93 atoms): 2,400 s on 16 vCPUs (AMD EPYC).", "rev-vdW-DF2 search for a saddle and its ends in our DFT code, with the learned potential PET-MAD choosing the steps (93 atoms): 1,735 s on 16 vCPUs (Intel Xeon).", "rev-vdW-DF2 relaxation of a slab in our DFT code (80 atoms): 40 s on 16 vCPUs (Intel Xeon).", "rev-vdW-DF2 single point on a slab in our DFT code, with a search for lower electronic states, 3 runs (80 to 93 atoms): 38 to 545 s each on 16 vCPUs (AMD EPYC, Intel Xeon).", "r²SCAN+rVV10 single point on a slab in our DFT code, with a search for lower electronic states, 2 runs (80 to 93 atoms): 174 to 477 s each on 16 vCPUs (AMD EPYC, Intel Xeon).", "optB88-vdW single point on a slab in our DFT code, with a search for lower electronic states, 2 runs (80 to 93 atoms): 35 to 61 s each on 16 vCPUs (AMD EPYC).", "RPBE single point on a slab in our DFT code, with a search for lower electronic states, 2 runs (80 to 93 atoms): 28 to 47 s each on 16 vCPUs (AMD EPYC).", "searches for saddles and their ends with a learned potential, and not DFT (93 atoms): 16 s on one shared H100.", "rev-vdW-DF2 force constants of an adsorbate by finite differences in our DFT code, 3 runs (93 atoms): 368 to 769 s each on 16 vCPUs (AMD EPYC)."]}